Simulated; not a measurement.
{"property": "XPS core-level shifts at a defect", "host": "4H-SiC", "formula": "SiC", "space_group": "P6_3mc", "defect": "Ru on a site of Si", "symbol": "Ru_Si(0)", "charge": 0, "series": ["Core-level shifts of the host's atoms around a guest on a site of Si in 4H-SiC"], "method": "Every value is calculated by DFT, and not measured, in the plane-wave PAW program VASP 6.6.1. The cell has 160 sites, on a lattice from r²SCAN in our DFT code, with one mean-value k-point, a cutoff of 410 eV and the PAW files C, Ru_pv and Si_GW. The start is the lowest state of this charge in an earlier search of many sites, shapes and spins, in r²SCAN and HSE06. Its relaxation is in the meta-GGA r²SCAN, as a closed shell. That state's bonds, charges and core levels are used to choose at most three atoms, within 5.5 Å of the defect. On that structure, r²SCAN, the screened hybrid HSE06 and the GGA PBEsol give each one's binding energy as the difference of two total energies (ΔSCF), without and with a whole core hole. Its electron leaves the cell, the valence electrons relax, and the atoms and the other core electrons are held. The hole has no spin, and there is no spin–orbit coupling. Such an energy holds a constant of the PAW file, so only its shift is given, from a reference in the same supercell. Our own code aligns each cell with the perfect one by its far atoms' core levels, and takes out the potential of a charged defect's images, as Kumagai and Oba's point charges (Phys. Rev. B 89, 195205) in the crystal's calculated static permittivity. Bader charges are from critic2, with the smooth valence density summed in the whole density's basins, so they can differ from all-electron ones. The warm-ups start from neutral atoms' density, which in a charged cell draws a harmless warning from VASP's mixer (BRMIX).", "definitions": "A positive shift is to a higher binding energy. It's that between two peaks of one sample, with one Fermi level, in the limit of few defects. A defect that moves the Fermi level also moves all the peaks together, which isn't counted. A charged defect's own potential is counted, with no screening by free carriers or by a nearby defect of the other sign. The initial-state part is from the Kohn–Sham core level in the ground state, and the screening part is the rest, which is negative where the electrons screen the hole better than at the reference. The final state is the one that an SCF with a closed shell reached, and there are no satellites, widths or intensities. Few atoms lie beside a dilute defect, so a shift doesn't show that its peak could be seen. A small v is a vacancy.", "lab_check": "This method missed its lab check, whose mark was a mean miss of 25%. On 36 shifts of a host's atom with one or two known bonds changed, r²SCAN's mean miss was 0.63 eV, or 56% of the measured shifts' mean size (59% in HSE06 and 52% in PBEsol). Of the 34 that were measured at 0.3 eV or more, it gave 33 the right sign and 1 almost no shift, but it gave the smaller shift of Si–H in silicon the wrong sign. All are lines of O, C, Si, Ge or As, so no metal's line was checked, and none was measured at a lone defect in a bulk crystal. They are of the same bond at a surface, at an interface or in a film, where its strain, screening and charge differ. Our shift was too large in 13 of the 14 where our defect was charged (mostly O–H), and too small in 15 of the 22 where it was neutral. On 6 shifts between two forms of a guest, mostly in heavily doped or implanted samples, r²SCAN's mean miss was 2.55 eV (89%), with every sign right. Most of that miss is from two shifts in SiO₂ between forms of opposite charge, which it made about 2.5 times too large.", "known_error": "In our tests in r²SCAN, a cell about twice as large moved 35 shifts at 16 charged defects by a mean 0.02 eV (1.5% of their mean size) and at most 0.08, and 12 shifts at 6 neutral ones by a mean 0.04 eV (6%) and at most 0.15, at a deep defect in silicon. A cutoff of 600 eV with harder PAW files for the light elements moved 20 shifts by a mean 0.01 eV (0.7%). Like atoms' core levels in the perfect cells differ by up to 0.04 eV, and mostly by under 0.01, so a shift of under 0.1 eV means little. Searching 47 defects again, with three times the random moves, found a state that was over 0.1 eV lower at 5 of their 154 stable charges (3%), all in oxides.", "notes": ["Ru's own line isn't given, as this defect is the reference for Ru's other forms in this crystal.", "In our tests on a few gas molecules, the frozen core of this PAW file for Si made Si 2p shifts about 10% larger than all-electron ΔSCF's in PySCF with bonds to F or Cl, and about 20% with bonds to O."], "lines": [{"line": "C 1s", "atom": "C2", "which": "the C whose bonds the defect changes most, or one of several such, which is on or near a site of its own, 2.0 Å from the nearest part of the defect", "neighbours_in_r²SCAN": "3 Si at 1.88 Å and 1 Ru at 1.98 Å", "Bader_charge_in_r²SCAN_e": -2.21, "against": "the line of C on the same kind of site in the perfect crystal", "shift_eV": {"r²SCAN": 0.04, "HSE06": 0.03, "PBEsol": 0.09}, "shift_from_the_mean_line_of_all_its_sites_eV": {"r²SCAN": 0.06, "HSE06": 0.05, "PBEsol": 0.11}, "agreement_between_methods": "The three methods agree that it's within 0.1 eV of zero. They span 0.06 eV.", "parts_in_r²SCAN_eV": {"initial_state": 0.34, "screening": -0.3}, "alignment_and_images_included_in_r²SCAN_eV": 0.03, "reference_sites_in_r²SCAN": [{"share": 0.5, "neighbours": "4 Si at 1.88 to 1.90 Å", "Bader_charge_e": -2.73, "shift_from_the_mean_eV": -0.03}, {"is_this_atom's": true, "share": 0.5, "neighbours": "4 Si at 1.89 Å", "Bader_charge_e": -2.73, "shift_from_the_mean_eV": 0.03}]}, {"line": "Si 2p", "atom": "Si7", "which": "of the Si at and around the defect, the one with the largest initial-state shift, which is on or near a site of its own, 3.1 Å from the nearest part of the defect", "neighbours_in_r²SCAN": "4 C at 1.88 to 1.89 Å", "Bader_charge_in_r²SCAN_e": 2.71, "against": "the line of Si on the same kind of site in the perfect crystal", "shift_eV": {"r²SCAN": -0.13, "HSE06": -0.11, "PBEsol": -0.12}, "shift_from_the_mean_line_of_all_its_sites_eV": {"r²SCAN": -0.11, "HSE06": -0.1, "PBEsol": -0.1}, "agreement_between_methods": "The three methods agree on the sign. They span 0.02 eV, or 17% of their mean size.", "parts_in_r²SCAN_eV": {"initial_state": -0.06, "screening": -0.07}, "alignment_and_images_included_in_r²SCAN_eV": 0.03, "reference_sites_in_r²SCAN": [{"share": 0.5, "neighbours": "4 C at 1.88 to 1.89 Å", "Bader_charge_e": 2.74, "shift_from_the_mean_eV": -0.02}, {"is_this_atom's": true, "share": 0.5, "neighbours": "4 C at 1.89 to 1.90 Å", "Bader_charge_e": 2.73, "shift_from_the_mean_eV": 0.02}]}], "structure_in_r²SCAN": {"shape": "One Ru lies on a 4-fold site of Si, with 4 C at 1.98 to 2.01 Å. The site of Si that holds Ru is of kind 2 of 2, which has 4 C at 1.89 to 1.90 Å in the perfect crystal.", "largest_force_eV_per_Å": 0.01, "triplet_above_the_closed_shell_at_this_structure_and_k_point_eV": 1.21, "nearest_and_most_shifted_atoms": {"columns": "atom, x, y and z (Å from the defect's middle), Bader charge (e), and initial-state shift (eV; C 1s and Si 2p) from its own site in the perfect crystal, or for one of the defect's own atoms from its reference", "rows": ["Ru1 0.000 0.000 0.000 +0.70 –", "C2 1.618 -0.937 -0.660 -2.21 +0.34", "C3 -0.002 1.870 -0.660 -2.21 +0.33", "C4 -1.623 -0.937 -0.659 -2.22 +0.32", "C5 -0.001 -0.002 2.011 -2.27 +0.21", "Si6 1.552 2.683 0.011 +2.72 -0.05", "Si7 -1.555 2.681 0.013 +2.71 -0.06", "Si8 1.545 -2.689 0.012 +2.71 -0.06", "Si9 3.103 0.000 0.012 +2.72 -0.05", "Si10 1.545 -0.894 -2.539 +2.73 -0.04", "Si11 -0.001 1.785 2.540 +2.74 -0.06", "Si12 -3.105 0.000 0.011 +2.72 -0.06", "Si13 1.546 -0.895 2.540 +2.74 -0.06", "Si14 -1.551 -2.690 0.012 +2.72 -0.06", "Si15 -0.003 1.788 -2.540 +2.73 -0.05", "Si16 -1.549 -0.896 2.539 +2.74 -0.06"]}, "primitive_cell_Å": ["3.0779 0.0000 0.0000", "-1.5390 2.6655 0.0000", "0.0000 0.0000 10.0772"], "supercell_matrix": [[0, 4, 0], [2, -1, -1], [-5, -2, 0]], "nearest_image_Å": 12.3}, "run_times": ["r²SCAN relaxation in VASP, with core levels, a triplet's single point and Bader charges (160 atoms): 505 s on 16 vCPUs (AMD EPYC).", "r²SCAN relaxation of the perfect cell in VASP, with core levels and Bader charges (160 atoms): 369 s on 16 vCPUs (AMD EPYC).", "r²SCAN single point in VASP, and its Bader charges in critic2, 2 runs (160 atoms): 200 to 228 s each on 16 vCPUs (AMD EPYC).", "r²SCAN single points without a core hole and with each, in VASP, from a semilocal warm-up, 3 runs (160 atoms): 379 to 752 s each on 16 vCPUs (AMD EPYC).", "HSE06 single point without a core hole, in VASP, from a semilocal warm-up, 2 runs (160 atoms): 651 to 676 s each on 16 vCPUs (AMD EPYC).", "HSE06 single point with a core hole, in VASP, from a semilocal warm-up, 6 runs (160 atoms): 397 to 755 s each on 16 vCPUs (AMD EPYC).", "PBEsol single points without a core hole and with each, in VASP, from a semilocal warm-up, 3 runs (160 atoms): 191 to 249 s each on 16 vCPUs (AMD EPYC).", "PBEsol single point without a core hole, in VASP, from a semilocal warm-up (160 atoms): 72 s on 16 vCPUs (AMD EPYC)."]}